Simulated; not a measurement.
{"formula": "CaV4S8", "space_group": "Cm", "property": "magnetic ground state among collinear orders", "method": {"name": "r²SCAN", "program": "dft", "known_error": "On insulators without a U in our tests, it told rightly whether a magnet has a net moment or is an antiferromagnet in 124 of 135, missed measured ordered moments by 0.4 μB on average, and gave an order to 9 of 22 that really have none. Its competing phases and elements may have used any of our builds. Put on one zero, their energies agreed within 0.13 meV per atom in nine of ten, but about one magnetic run in fifty ended in another state."}, "notes": ["The moments are spins alone, and a site's is that within a sphere whose radius is about 0.4 of its atom's shortest bond.", "A label such as V2 counts that element's sites, in the structure's order."], "caution": "Some of these results are doubtful; see the notes after them.", "values": {"magnetic_order": "ferromagnetic", "kind_of_order_is_decided_in_this_method": false, "net_moment_μB_per_formula_unit": 6.0, "magnetisation_T": 0.26, "site_moments_μB": {"V2": 1.57, "V1": 1.24, "V3": 1.39, "S4": -0.14, "S1": -0.12, "S6": -0.09, "S5": -0.05, "S2": -0.07, "S3": -0.09}, "list_of_orders_from_another_structure_or_filling": [{"order": "parallel spins", "energy_meV_per_magnetic_atom": 0}, {"order": "spins opposed in none of the V–V pairs at 3.40 Å and all at 6.97 Å", "energy_meV_per_magnetic_atom": 0.9}, {"order": "spins opposed in 1/3 of the V–V pairs at 3.40 Å and 1/3 at 6.97 Å", "energy_meV_per_magnetic_atom": 26}, {"order": "spins opposed in 1/3 of the V–V pairs at 3.40 Å and 1/6 at 6.97 Å", "energy_meV_per_magnetic_atom": 26}]}, "structure": {"cell": {"a": 11.685, "b": 6.883, "c": 7.68, "beta": 119.91}, "sites": [["Ca", "2a", 0, 0, 0], ["V", "2a", 0.0012, 0, 0.5185], ["V", "2a", 0.4945, 0, 0.499], ["V", "4b", 0.2207, 0.274, 0.4898], ["S", "2a", 0.2186, 0, 0.7045], ["S", "2a", 0.2533, 0, 0.3138], ["S", "2a", 0.7206, 0, 0.7233], ["S", "2a", 0.7407, 0, 0.2847], ["S", "4b", 0.462, 0.2485, 0.6945], ["S", "4b", 0.4889, 0.252, 0.2846]], "relaxed_in": "r²SCAN", "starting_structure": "a calculated one from the Alexandria database"}, "ground_state": {"method": "r²SCAN", "program": "dft", "energy_above_hull_meV_per_atom": 28}, "notes_on_the_results": {"notes": ["By their coarse meshes of k-points, the list's energies can be several meV off.", "The runs in the list of orders had another structure, spin state or filling of the orbitals than the ground state, so their energies don't measure the coupling of its spins.", "The crystal's relaxation began in space group R-3m with 13 atoms in the primitive cell, and didn't keep that symmetry.", "The magnetic order is undecided, since an order that lay near or below parallel spins in rougher runs has no final run on this structure. The values are for the lowest that has one.", "This is the lowest state found from 11 collinear starts. The list's distances and energies, per V, are from rougher runs with fewer k-points, on the structure to which parallel spins first relaxed. With the two compared states relaxed and with the full k-points, the best other state (spins opposed in 1/3 of the pairs at 3.40 Å and 1/3 at 6.97 Å) lies 12.5 meV per V higher. The gap depends on the magnetic order: on the k-points of the final runs in r²SCAN, an order with opposed spins at +12.5 meV per V has a gap of about 0.4 eV, where the given order has none. The list leaves out further states, from +28 up.", "Parallel spins gain 71 meV per V by a distortion that changes the crystal's symmetry, to which an opposed order led.", "Another order, which lay 0.9 meV per V above parallel spins in the rougher runs, has no final run on this state's structure. So their lead may be smaller.", "Calculated moments can open a gap as narrow as this crystal's in one that is really a metal, as r²SCAN's do in TaSe₂, though a real gap may also be wider."]}}